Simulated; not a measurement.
{"formula": "CsK2Mg2F7", "space_group": "I4/mmm", "property": "spin–orbit splittings at the band edges", "method": {"name": "r²SCAN with spin–orbit coupling", "program": "dft", "known_error": "In our tests on 11 semiconductors with no atom heavier than tellurium, r²SCAN's split-off energies were typically 5% under the measured ones (in Carrier and Wei, arXiv:cond-mat/0403409), while its gaps are usually too narrow, and its spin splittings have had only one test against measurement (Sakano et al., arXiv:1205.3005)."}, "notes": ["The bands, and so the gap, were made self-consistent with spin–orbit coupling, with no atom moved.", "The crystal has an inversion, which with time reversal keeps every level twofold, so no band's spins are split.", "Coordinates of k are in the reciprocal axes of the conventional cell.", "The remaining notes are on the crystal's structure and ground state.", "The gap of a halide in r²SCAN is typically 25 to 35% too narrow, by our tests."], "values": {"r²SCAN_gap_without_the_coupling_eV": 7.49, "r²SCAN_gap_with_the_coupling_eV": 7.35, "valence_top_at": "zone-boundary point k = (0.5, 0.5, 0)", "conduction_bottom_at": "Γ", "valence_spin_splitting_meV": 0, "valence_spin_splitting_coefficient_α_eV_Å": 0, "conduction_spin_splitting_meV": 0, "conduction_spin_splitting_coefficient_α_eV_Å": 0}, "structure": {"cell": {"a": 4.071, "c": 21.536}, "sites": [["Cs", "2a", 0, 0, 0], ["K", "4e", 0, 0, 0.1877], ["Mg", "4e", 0, 0, 0.4002], ["F", "2b", 0, 0, 0.5], ["F", "4e", 0, 0, 0.3088], ["F", "8g", 0, 0.5, 0.1011]], "relaxed_in": "r²SCAN", "starting_structure": "a calculated one, made by putting other elements into a structure from the Materials Project or the Crystallography Open Database and relaxing it with the learned potential PET-OMat"}, "ground_state": {"method": "r²SCAN", "program": "dft", "energy_above_hull_meV_per_atom": 42, "magnetic_order": "none"}, "notes_on_the_results": {"notes": ["Without the coupling, neither edge is a threefold level that lies clear of the other bands, so no split-off energy is given."]}, "run_times": {"this_property": ["r²SCAN+SOC single point with band energies (12 atoms, 64 k-points, with a search for the band edges over many further k-points): 11 s on 16 vCPUs (Intel Xeon)."]}}